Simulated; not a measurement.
{"formula": "SnSO4", "space_group": "Pnma", "property": "lattice thermal conductivity", "of": {"temperature_K": 600}, "method": {"name": "the phonons' Boltzmann equation with three-phonon, four-phonon and isotope scattering, and wave-like tunnelling between branches, on forces from r²SCAN+rVV10", "program": "The DFT code, phono3py 4.13 and FourPhonon 1.3, with our own scripts for the force constants", "known_error": "In our tests near 300 K, some in PBEsol, crystals that were too anharmonic for this method or had imaginary modes came out at 0.3 to 4 times the measured value."}, "notes": ["Wavevectors q are in the reciprocal axes of the conventional cell.", "The values leave out spin–orbit coupling.", "The remaining notes are on the crystal's structure and ground state.", "The gap in r²SCAN+rVV10 is typically 20 to 30% too narrow, by our tests."], "caution": "Some of these results are doubtful; see the notes after them.", "values": {"conductivity_W_per_m_K": null}, "structure": {"cell": {"a": 8.75, "b": 5.339, "c": 7.093}, "sites": [["Sn", "4c", 0.2153, 0.25, 0.2167], ["S", "4c", 0.0775, 0.25, 0.6767], ["O", "4c", 0.2014, 0.25, 0.5317], ["O", "4c", 0.4244, 0.25, 0.9036], ["O", "8d", 0.1002, 0.0229, 0.7963]], "relaxed_in": "r²SCAN+rVV10", "starting_structure": "a calculated one from the Materials Project"}, "ground_state": {"method": "r²SCAN+rVV10", "program": "dft", "energy_above_hull_meV_per_atom": 54, "magnetic_order": "none"}, "notes_on_the_results": {"notes": ["The conductivity isn't settled, since the calculation gives its phonons a mean width of 21.3% of their frequencies, counting none as over 100%, which is too wide for the method, whose limit is 8%. That width may be the method's error, since the crystal has stiff bonds, with phonons up to 1241 cm⁻¹, and where such bonds swing, as in a molecular ion, this method can overstate four-phonon scattering. Without four-phonon scattering, whose calculated rates are unsure once they are so high, the mean width would be 7.5%. The fitted force constants give no imaginary phonon.", "Much of the heat would pass by tunnelling between modes, which this method overestimates in a crystal of weakly bound layers, chains or molecules. The solution itself came to 0.79 W/(m K), as a mean over directions. That and the figures below may be far off, and count as no values. In our tests, crystals that were too anharmonic mostly came out at 0.4 to 0.9 times their measured conductivities, but CuI at 4 times. The force constants were fitted to the forces in 58 randomly displaced supercells, with Born charges found by perturbation theory with r²SCAN.", "By direction, the solution came to 0.79 W/(m K) along a, 0.88 along b and 0.71 along c. The lowest isn't settled, since much of it is tunnelling between modes, which this method overestimates across weakly bound layers or chains.", "The heat capacity is 2.61 MJ/(m³ K). In displacements as large as classical thermal motion's, the cubic forces are 18% of the harmonic ones. The strongest bonds set that figure, which says little of a loosely held atom. Over all the modes, most of which carry little heat, the phonons' widths are on average 21.3% of their frequencies, and would be 7.5% without four-phonon scattering. Four-phonon collisions make 48% of the scattering of those that carry the heat.", "Half of the heat is carried by phonons below 45 cm⁻¹, and nine tenths below 640, in a spectrum that reaches 1241 and whose widest gap runs from 657 to 972. Half is carried by free paths of over 0.86 nm, in modes that hold 2.2% of the heat capacity. Half is carried by phonons that are faster than 1.6 km/s, and half by those that live longer than 0.59 ps. These medians follow whichever modes still carry the heat, so more scattering can raise them.", "By frequency, in steps of 200 cm⁻¹ from zero, the shares of the heat are 76, 4, 8, 5, 0 and 7%, with 1% above 1200. By branch, counted from the lowest at each wavevector, the first 6 carry 15, 21, 13, 5, 2 and 2%, and the other 66 together 42%.", "These are the 8 modes with the largest shares of the heat on this mesh of 315 wavevectors, each with its number of equivalent wavevectors, its frequency, speed and lifetime, and their joint share: branch 2 at q = (0, 1/9, 0), ×2, 15 cm⁻¹, 2.2 km/s, 10 ps, 3.6%; branch 2 at q = (0, 0, 1/7), ×2, 13 cm⁻¹, 1.8 km/s, 16 ps, 3.6%; branch 3 at q = (0, 0, 1/7), ×2, 19 cm⁻¹, 2.6 km/s, 4.7 ps, 2.2%; branch 1 at q = (1/5, 0, 0), ×2, 15 cm⁻¹, 1.7 km/s, 8.9 ps, 2.2%; branch 2 at q = (1/5, 0, 1/7), ×4, 21 cm⁻¹, 2.2 km/s, 3.3 ps, 2.1%; branch 3 at q = (0, 1/9, 1/7), ×4, 35 cm⁻¹, 3.4 km/s, 1.4 ps, 2.0%; branch 1 at q = (1/5, 1/9, 1/7), ×8, 16 cm⁻¹, 2.1 km/s, 1.9 ps, 1.9%; branch 2 at q = (1/5, 1/9, 1/7), ×8, 26 cm⁻¹, 2.0 km/s, 1.6 ps, 1.4%. The modes nearest Γ also stand for the longer waves that the mesh misses, so their shares, and those of the lowest frequencies, depend on the mesh. The four-phonon rates are sampled at random, so the lifetime and share of a mode that is scattered mostly that way can be far off.", "It would be 34% higher without four-phonon scattering, the same with one isotope of each element, and the same by relaxation times, which treat every collision as resisting the flow. Tunnelling between modes gives 75% of it, or 0.59 W/(m K), which is left out of the shares of the heat above. Our own correction for the longest sound waves, which phono3py's mesh samples poorly, gives 3% of the conductivity. In grains of 100 nm, whose walls scatter every phonon, it is 0.78 W/(m K), or 99% as much. Of the heat in those grains, tunnelling aside, half is carried below 48 cm⁻¹ and nine tenths below 642, and the lowest three branches carry 47%. Tunnelling isn't calculated again for the mean values without four-phonon scattering, with one isotope of each element and in grains, but is held at 0.59 W/(m K).", "By the fitted force constants, the lowest optical mode at Γ is 35 cm⁻¹, moving the atoms mostly along c, with 80% of its kinetic energy on Sn and 14% on O; and the lowest mode of the waves that double the cell, at q = (1/2, 0, 0), is 28 cm⁻¹, moving the atoms mostly along c, with 70% of its kinetic energy on Sn and 20% on O. Under 40 cm⁻¹ the fit can be off by tens of cm⁻¹, and can hide a weak instability.", "At 600 K its phonons are strongly damped. Heat then also shifts their frequencies, which is left out, and can change the value by a third or more. The widths and the four-phonon share may be too high, and the conductivity too low, since the crystal has stiff bonds, with phonons up to 1241 cm⁻¹, and where such bonds swing, as in a molecular ion, this method can overstate four-phonon scattering.", "A separate calculation of its harmonic spectrum, by frozen waves, found no imaginary mode at its own wavevectors.", "The remaining notes are on the crystal's structure and ground state.", "The crystal's relaxation began in space group P2_1/c with 24 atoms in the primitive cell, and ended within 0.03 Å of the higher symmetry of space group Pnma."]}, "run_times": {"this_property": ["Drawing of randomly displaced supercells: 2 s on 4 vCPUs (Intel Xeon).", "r²SCAN+rVV10 single point, 62 runs: from 8 s (72 atoms, 4 k-points) to 32 s (120 atoms, 6 k-points) on 16 vCPUs (AMD EPYC), summing to 16 min.", "r²SCAN DFPT permittivity and Born charges with their ground state (24 atoms, 36 k-points, further k-points of its own for the field's response): 22 s on 16 vCPUs (AMD EPYC).", "phono3py and FourPhonon, phonon Boltzmann transport with three-phonon scattering and randomly sampled four-phonon processes, after a fit of force constants to given forces (24 atoms, 315 three-phonon q-points): 6.0 min on 16 vCPUs (AMD EPYC).", "Together these used 5.8 vCPU-hours."]}}